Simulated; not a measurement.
{"formula": "BaCa(O2)2", "space_group": "P-1", "property": "electronic permittivity and Born charges", "method": {"name": "HSE06 perturbation theory, with the ions held, on the structure from r²SCAN", "program": "dft", "known_error": "In our tests of HSE06 on 19 crystals without moments, the electronic permittivity was typically 2% from the measured one, and at worst 35% too low."}, "notes": ["The indices and the reflectance, at normal incidence, hold well below the gap and above the vibrations, and the polarisability is by Clausius and Mossotti's relation. A single permittivity is a mean over directions, and the single index and the reflectance follow from the mean electronic permittivity. The principal indices are listed lowest first, and the birefringence is their spread.", "Tensors have x along a and y in the plane of a and b, and a Born tensor is that of the atom at its site's listed position, with a row for each direction of the field. An element's sites are numbered in the structure's order.", "The structure's stability wasn't tested in HSE06.", "The remaining notes are on the crystal's structure and ground state.", "The gap in r²SCAN is typically 20 to 30% too narrow, by our tests."], "structure": {"cell": {"a": 3.963, "b": 4.114, "c": 5.643, "alpha": 88.51, "beta": 87.45, "gamma": 80.05}, "sites": [["Ba", "1a", 0, 0, 0], ["Ca", "1h", 0.5, 0.5, 0.5], ["O", "2i", 0.0641, 0.1594, 0.4968], ["O", "2i", 0.4251, 0.4318, 0.8997]], "relaxed_in": "r²SCAN", "starting_structure": "a calculated one from the Open Quantum Materials Database"}, "values": {"electronic_permittivity": 3.1, "refractive_index": 1.76, "principal_refractive_indices": [1.714, 1.747, 1.823], "birefringence": 0.109, "reflectance_below_the_gap": 0.076, "electronic_polarisability_Å3_per_formula_unit": 8.91, "electronic_permittivity_tensor": [[3.04, 0.12, 0.11], [0.12, 3.18, 0.08], [0.11, 0.08, 3.09]], "born_charges_e": [{"site": "Ba", "mean": 2.73, "tensor": [[2.64, -0.2, -0.07], [-0.19, 2.94, -0.08], [0.03, 0, 2.6]]}, {"site": "Ca", "mean": 2.52, "tensor": [[2.61, -0.08, 0.11], [0.11, 2.38, 0.08], [-0.12, -0.12, 2.57]]}, {"site": "O1", "mean": -1.3, "tensor": [[-1.33, 0.02, -0.06], [-0.09, -1.22, -0.04], [-0.04, -0.02, -1.37]]}, {"site": "O2", "mean": -1.32, "tensor": [[-1.3, 0.12, 0.04], [0.13, -1.44, 0.04], [0.08, 0.07, -1.22]]}]}, "ground_state": {"method": "r²SCAN", "program": "dft", "energy_above_hull_meV_per_atom": 72, "magnetic_order": "none"}, "notes_on_the_results": {"notes": ["The field's first k-mesh was too coarse, so HSE06's response is from a finer one."]}, "run_times": {"this_property": ["HSE06 single point (6 atoms, 32 k-points): 7 s on 16 vCPUs (AMD EPYC).", "HSE06 DFPT permittivity and Born charges with their ground state, 2 runs (6 atoms): 2.5 min (32 k-points) and 3.9 min (108 k-points) on 16 vCPUs (AMD EPYC).", "Together these used 1.7 vCPU-hours."]}}